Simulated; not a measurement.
{"formula": "Sc4RhAl", "space_group": "F-43m", "property": "plasma frequency and Fermi velocity", "method": {"name": "r²SCAN", "program": "The DFT code and BoltzTraP2 26.3.1", "known_error": "In our tests on 28 metals, its plasma frequencies missed the measured ones by 13% in the median and were mostly too high, most of all in the magnets Fe and FeSn, at 1.7 and 2.6 times the measured."}, "notes": ["BoltzTraP2 interpolated the bands from 752 irreducible k-points. The sums over the Fermi surface are at 300 K, without spin–orbit coupling. The plasma frequency is Drude's, unscreened. All electrons are taken to have one mean free path λ, which isn't calculated. Correlations that make electrons heavier are left out."], "values": {"plasma_frequency_eV": 1.03, "rms_fermi_velocity_1e5_m_per_s": 1.06, "resistivity_times_mean_free_path_1e-16_ohm_m2": 57.5}, "structure": {"cell": {"a": 12.592}, "sites": [["Sc", "16e", 0.104, 0.104, 0.104], ["Sc", "24f", 0.3125, 0, 0], ["Sc", "24g", 0.5554, 0.25, 0.25], ["Rh", "16e", 0.8928, 0.8928, 0.8928], ["Al", "16e", 0.3303, 0.3303, 0.3303]], "relaxed_in": "r²SCAN", "starting_structure": "a calculated one from the Alexandria database"}, "ground_state": {"method": "r²SCAN", "program": "dft", "energy_above_hull_meV_per_atom": 0, "magnetic_order": "none"}, "notes_on_the_results": {"notes": ["On their own k-mesh, these sums have 0.75 states per eV and atom at the Fermi level."]}, "run_times": {"this_property": ["r²SCAN single point with band energies, 11 runs (24 atoms, 5×5×5 k-mesh): from 12 s (bands at 16 k-points) to 5.9 min (bands at 320 k-points) on 16 vCPUs, summing to 18 min.", "BoltzTraP2, band interpolation and Boltzmann transport, 6 runs (24 atoms, 13 bands): from 3 s (16 irreducible k-points) to 17 s (752 irreducible k-points) on 4 vCPUs (AMD EPYC), summing to 39 s.", "Together these used 4.8 vCPU-hours."]}}